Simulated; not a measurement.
{"formula": "La3YAl8", "space_group": "P3m1", "property": "electric field gradients and quadrupole couplings", "method": {"name": "r²SCAN", "program": "dft", "known_error": "In our tests on 74 crystals, 83 quadrupole couplings of various elements lay typically 10% from the measured ones, and within 25% four times in five, though small ones can be far off."}, "notes": ["The gradients are for atoms at rest. Vzz is the tensor's principal value of largest size. A coupling is the size of eQVzz/h, for the isotope's tabulated quadrupole moment Q (Stone, IAEA, INDC(NDS)-0833, 2021). A site's number counts its element's sites in the structure's order.", "At La1, La2, La3 and Y, a coarser mesh of k-points may change the gradient by up to a quarter, or by 0.04 × 10²¹ V/m² where it is small."], "values": {"sites": {"La1": {"Vzz_1e21_V_per_m2": 6.23, "asymmetry": 0.0, "isotope": "139La", "quadrupole_coupling_size_MHz": 31.0, "highest_NQR_line_MHz": 6.65}, "La2": {"Vzz_1e21_V_per_m2": 3.37, "asymmetry": 0.0, "isotope": "139La", "quadrupole_coupling_size_MHz": 16.8, "highest_NQR_line_MHz": 3.6}, "La3": {"Vzz_1e21_V_per_m2": -3.21, "asymmetry": 0.0, "isotope": "139La", "quadrupole_coupling_size_MHz": 16.0, "highest_NQR_line_MHz": 3.42}, "Y": {"Vzz_1e21_V_per_m2": -0.2, "asymmetry": 0.0}, "Al1": {"Vzz_1e21_V_per_m2": 2.36, "asymmetry": 0.0, "Vzz_axis": "along c", "isotope": "27Al", "quadrupole_coupling_size_MHz": 8.37, "highest_NQR_line_MHz": 2.51}, "Al2": {"Vzz_1e21_V_per_m2": 1.76, "asymmetry": 0.0, "Vzz_axis": "along c", "isotope": "27Al", "quadrupole_coupling_size_MHz": 6.24, "highest_NQR_line_MHz": 1.87}, "Al3": {"Vzz_1e21_V_per_m2": 1.31, "asymmetry": 0.75, "Vzz_axis": "at right angles to c", "isotope": "27Al", "quadrupole_coupling_size_MHz": 4.64, "highest_NQR_line_MHz": 1.28}, "Al4": {"Vzz_1e21_V_per_m2": 1.07, "asymmetry": 0.02, "Vzz_axis": "at right angles to c", "isotope": "27Al", "quadrupole_coupling_size_MHz": 3.8, "highest_NQR_line_MHz": 1.14}}}, "structure": {"cell": {"a": 5.692, "c": 9.388}, "sites": [["La", "1a", 0, 0, 0], ["La", "1a", 0, 0, 0.3583], ["La", "1b", "1/3", "2/3", 0.4937], ["Y", "1b", "1/3", "2/3", 0.8612], ["Al", "1c", "2/3", "1/3", 0.4328], ["Al", "1c", "2/3", "1/3", 0.9282], ["Al", "3d", 0.4962, 0.5038, 0.1748], ["Al", "3d", 0.8368, 0.1632, 0.6844]], "relaxed_in": "r²SCAN", "starting_structure": "a calculated one from the Alexandria database"}, "ground_state": {"method": "r²SCAN", "program": "dft", "energy_above_hull_meV_per_atom": 31, "magnetic_order": "none"}, "notes_on_the_results": {"notes": ["By Löwdin's projections, Al1's p orbital along the axis of Vzz holds 0.59 electrons, and the two across it 0.77 each on average; Al2's p orbital along the axis of Vzz holds 0.62 electrons, and the two across it 0.79 each on average; Al3's p orbital along the axis of Vzz holds 0.66 electrons, and the two across it 0.77 each on average. These counts move charge from anions to cations, so they compare only between sites with like neighbours, and to about 0.03 electron. In our tests an imbalance of under 0.2 electron followed the gradient poorly."]}, "run_times": {"this_property": ["r²SCAN single point with electric field gradients (12 atoms, 847 k-points): 12 s on 16 vCPUs (AMD EPYC).", "r²SCAN single point with electric field gradients (12 atoms, 450 k-points): 26 s on 4 vCPUs (AMD EPYC).", "r²SCAN single point (12 atoms, 450 k-points): 34 s on 4 vCPUs (AMD EPYC).", "Together these used 7.2 vCPU-minutes."]}}